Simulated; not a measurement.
{"material": "amorphous Ge₄₇Te₅₃", "family": "selector and phase-change alloys", "design": {"base": "Ge", "second": "Te", "second_percent": 53, "third": null, "third_percent": 0, "fourth": null, "fourth_percent": 0}, "nominal_atomic_percent": {"Ge": 47.0, "Te": 53.0}, "method": "One cell of this glass, which learned potentials quenched from the melt and DFT then relaxed. One cell's values scatter about the glass's. The melts were cooled under a load, which was chosen to bring six trial glasses near their measured densities. So fast a quench leaves more disorder than a real glass has, and the composition may really crystallise or unmix. VASP then calculated the cells in r²SCAN+rVV10 at one k-point, without spin. A cell counts as relaxed if no force is over 0.15 eV/Å. A learned potential proposes how the ions follow a strain or a field, and directions in which it slides are pinned. That can leave one cell's modulus a fifth too high. The moduli are Voigt's averages, an upper bound. Neighbours are counted within 0.4 Å of the sum of their covalent radii but not across four-membered rings, and their means are over the atoms. The mean bond length averages each kind of bond's median. The formation energy is from the elements' crystals and molecules, whose runs had their own cutoff and k-meshes, with no correction. The electrons' responses are plain r²SCAN's. The spectrum is of independent electrons on a finer mesh, with the empty bands raised by HSE06's shift. Tauc's line is fitted where α is 100,000 to 400,000 per cm. The index is at 1550 nm, from that spectrum alone. The index leaves out the defects' absorption, below the Tauc gap or under 0.25 eV in r²SCAN. A nearly gapless cell's index can be a fifth from the others'.", "check_against_measurements": {"summary": "Against measurements on chalcogenide films and glasses, this method's mean error, and its root-mean-square error in a change, were: density 3% low and 4% (32 cases, and 1 with no value); Young's modulus 14% low and 20% (32 cases); index 7% high and 11% (18 cases); dielectric constant κ 4% high and 24% (8 cases, and 2 with no value); Tauc gap 22% low and 29% (27 cases). Over amorphous materials of all sorts, they were 1% high and 2% for 50 bond lengths, and 1% high and 13% for 53 coordination numbers. Between like materials the Tauc gap did no better than predicting no change. There were too few cases to judge dielectric constant κ. No formation energy or thermal conductivity was compared.", "properties": {"density": {"bar": "met", "least_change_taken_as_resolved": "10%"}, "Young's modulus": {"bar": "missed, with an error in a change of 20%, against a bar of 13% and 44% for predicting no change", "least_change_taken_as_resolved": "22%"}, "refractive index": {"bar": "missed, with an error in a change of 11%, against a bar of 3.5% and 22% for predicting no change", "least_change_taken_as_resolved": "13%"}, "mean bond length": {"bar": "missed, with an error in a change of 2.7% among films, against a bar of 2% and 22% for predicting no change", "least_change_taken_as_resolved": "4%"}, "mean coordination number": {"bar": "missed, with an error in a change of 13% (15% among films), against a bar of 10% and 69% for predicting no change", "least_change_taken_as_resolved": "17%"}}, "failed": {"Tauc gap, between like materials": "an error in a change of 29%, against a bar of 9% and 24% for predicting no change"}}, "atoms_in_the_cell": {"Ge": 47, "Te": 53}, "density_g_per_cm3": 5.484, "youngs_modulus_gpa": 26.533, "mean_coordination": 2.86, "mean_bond_length_angstrom": 2.709, "formation_energy_ev_per_atom": 0.06, "refractive_index": 4.556, "tauc_gap_ev": 0.54, "bulk_modulus_gpa": 22.328, "shear_modulus_gpa": 10.19, "hse06_gap_between_levels_at_gamma_ev": 0.473, "failures": ["It gave no response to a field. Its gap in r²SCAN is under 0.25 eV, which is too narrow for a finite field."], "structure_from_the_learned_potential": {"cubic_cell_side_angstrom": 14.509, "positions_angstrom": {"Ge": [[8.366, 0.206, 11.068], [6.173, 7.674, 12.19], [5.04, 8.132, 7.642], [1.006, 6.31, 11.71], [4.662, 1.735, 7.623], [12.187, 12.395, 8.205], [11.744, 0.165, 4.666], [4.123, 14.174, 8.988], [14.324, 6.789, 7.85], [10.558, 13.047, 12.191], [10.73, 11.563, 1.585], [0.536, 10.557, 1.164], [4.595, 13.275, 4.127], [3.716, 6.388, 1.997], [2.595, 12.617, 12.722], [5.778, 11.264, 10.244], [4.679, 2.463, 1.603], [6.474, 13.613, 0.151], [4.404, 5.216, 9.78], [13.537, 9.489, 4.225], [10.156, 3.601, 10.082], [6.198, 9.455, 4.037], [10.047, 1.759, 0.199], [5.075, 2.289, 11.676], [6.779, 4.913, 3.309], [10.8, 3.94, 3.144], [4.006, 13.912, 14.355], [2.633, 7.9, 5.959], [1.219, 4.142, 0.246], [8.915, 12.524, 6.687], [1.51, 11.484, 8.929], [12.103, 6.724, 9.665], [0.454, 1.155, 7.261], [9.05, 5.492, 3.973], [8.218, 10.549, 2.776], [11.995, 12.436, 3.555], [9.8, 8.269, 5.935], [11.391, 4.207, 6.084], [11.671, 6.106, 13.776], [7.145, 9.932, 0.59], [8.256, 1.975, 5.903], [4.161, 8.663, 13.189], [0.282, 5.561, 4.371], [9.504, 9.809, 10.522], [13.367, 3.964, 2.799], [13.745, 11.331, 11.437], [12.711, 3.883, 13.184]], "Te": [[9.6, 7.833, 3.093], [12.634, 6.66, 5.663], [1.497, 7.791, 3.462], [4.515, 9.791, 0.959], [9.77, 5.979, 10.981], [6.005, 2.779, 4.507], [9.818, 4.483, 0.693], [0.584, 9.308, 7.022], [12.731, 13.726, 10.633], [7.424, 1.425, 13.897], [2.301, 6.979, 13.928], [6.721, 8.655, 9.836], [13.464, 7.841, 11.772], [1.914, 14.04, 10.541], [9.039, 5.504, 6.6], [11.193, 9.065, 8.616], [5.965, 4.86, 0.842], [3.18, 10.347, 11.471], [7.263, 9.488, 6.479], [2.562, 3.946, 2.703], [7.024, 13.145, 2.672], [4.208, 11.765, 7.924], [12.26, 3.473, 8.515], [5.631, 5.521, 7.571], [6.817, 14.238, 6.364], [0.126, 11.973, 3.464], [1.743, 5.23, 6.573], [8.593, 12.224, 9.408], [13.667, 2.249, 0.589], [11.612, 13.596, 0.131], [0.331, 3.8, 11.595], [13.772, 6.085, 1.091], [0.153, 12.577, 13.792], [13.931, 1.533, 4.688], [11.386, 10.797, 5.477], [0.107, 12.945, 7.058], [9.779, 1.475, 3.385], [5.285, 6.874, 4.276], [7.532, 11.725, 13.217], [8.153, 7.883, 13.835], [11.339, 10.474, 12.475], [3.28, 1.849, 13.659], [5.635, 14.171, 11.164], [8.037, 2.339, 9.284], [12.542, 9.547, 1.402], [2.615, 7.128, 9.804], [3.828, 10.589, 4.357], [11.094, 2.093, 12.071], [5.904, 5.114, 11.93], [10.792, 0.052, 7.117], [3.162, 2.92, 9.744], [2.776, 1.059, 5.873], [2.843, 14.039, 2.122]]}}, "structure_relaxed_by_dft": {"cubic_cell_side_angstrom": 14.551, "positions_angstrom": {"Ge": [[8.652, 0.108, 10.523], [6.185, 7.671, 12.225], [5.029, 8.216, 7.705], [1.025, 6.338, 11.848], [4.727, 1.721, 7.702], [12.26, 12.48, 8.283], [11.819, 0.135, 4.514], [4.281, 14.17, 9.108], [14.307, 6.876, 7.835], [10.533, 13.21, 12.161], [10.691, 11.489, 1.503], [0.499, 10.574, 1.051], [4.568, 13.179, 4.251], [3.751, 6.359, 2.079], [2.63, 12.559, 12.841], [5.654, 11.179, 10.449], [4.659, 2.409, 1.626], [6.573, 13.65, 0.214], [4.419, 5.169, 9.854], [13.621, 9.523, 4.117], [10.099, 3.735, 10.004], [6.253, 9.383, 4.045], [10.022, 1.776, 0.282], [5.162, 2.293, 11.782], [6.796, 4.829, 3.334], [10.767, 3.958, 3.125], [4.08, 13.842, 14.472], [2.661, 7.993, 5.926], [1.097, 4.181, 0.312], [8.928, 12.558, 6.572], [1.548, 11.512, 8.924], [12.252, 6.693, 9.824], [0.517, 1.305, 7.104], [9.042, 5.557, 3.952], [8.311, 10.65, 2.863], [11.951, 12.388, 3.492], [9.869, 8.331, 5.914], [11.308, 4.258, 6.069], [11.634, 6.182, 13.75], [7.248, 10.055, 0.637], [8.382, 2.067, 6.152], [4.181, 8.648, 13.292], [0.178, 5.503, 4.452], [9.705, 9.68, 10.51], [13.292, 4.064, 2.757], [13.865, 11.545, 11.291], [12.63, 3.917, 13.121]], "Te": [[9.625, 7.903, 3.099], [12.602, 6.696, 5.648], [1.436, 7.675, 3.477], [4.599, 9.929, 0.927], [9.817, 6.104, 11.11], [6.162, 2.688, 4.586], [9.776, 4.569, 0.691], [0.603, 9.396, 6.984], [12.787, 13.967, 10.648], [7.323, 1.552, 14.373], [2.288, 7.004, 14.093], [6.764, 8.719, 9.861], [13.544, 7.916, 11.947], [2.078, 14.038, 10.692], [8.992, 5.554, 6.589], [11.425, 8.987, 8.617], [5.929, 4.825, 0.895], [3.026, 10.253, 11.573], [7.291, 9.463, 6.506], [2.51, 3.954, 2.697], [6.982, 13.158, 2.767], [4.323, 11.726, 8.055], [12.238, 3.596, 8.496], [5.459, 5.548, 7.541], [6.87, 14.351, 6.468], [0.063, 12.035, 3.329], [1.522, 5.12, 6.681], [8.613, 12.129, 9.281], [13.499, 2.301, 0.597], [11.453, 13.669, 0.143], [0.294, 3.825, 11.652], [13.716, 6.152, 1.11], [0.126, 12.647, 13.752], [14.048, 1.477, 4.472], [11.532, 10.796, 5.519], [0.161, 13.073, 7.114], [9.844, 1.448, 3.253], [5.335, 6.816, 4.366], [7.7, 11.808, 13.298], [8.096, 7.886, 13.979], [11.476, 10.669, 12.359], [3.317, 1.757, 13.733], [5.956, 14.298, 11.224], [7.916, 2.569, 9.044], [12.563, 9.524, 1.313], [2.623, 7.067, 9.894], [3.832, 10.421, 4.518], [10.902, 2.184, 12.018], [6.035, 5.082, 11.948], [10.886, 0.014, 7.008], [3.202, 2.854, 9.878], [2.882, 1.052, 5.875], [2.936, 14.058, 2.223]]}}, "run_times": ["melt and quench on a learned NEP in LAMMPS, and an anneal on PET-MAD-S 1.6, 6 runs (100 atoms): 1,084 to 1,390 s each on 4 vCPUs (AMD EPYC, Intel Xeon).", "r²SCAN+rVV10 relaxation in VASP, 6 runs (100 atoms): 621 to 881 s each on 16 vCPUs (AMD EPYC, Intel Xeon).", "r²SCAN response to a field in VASP, with no result, 3 runs: 65 to 154 s each on 16 vCPUs (AMD EPYC, Intel Xeon).", "r²SCAN+rVV10 elastic constants in VASP, 5 runs (100 atoms): 670 to 1,339 s each on 16 vCPUs (AMD EPYC, Intel Xeon).", "HSE06 levels in VASP, 4 runs (100 atoms): 157 to 227 s each on 16 vCPUs (AMD EPYC, Intel Xeon).", "r²SCAN optical spectrum in VASP, 4 runs (100 atoms): 340 to 856 s each on 16 vCPUs (AMD EPYC, Intel Xeon).", "r²SCAN response to a field in VASP (100 atoms): 3,559 s on 16 vCPUs (AMD EPYC).", "r²SCAN+rVV10 force constants in VASP (100 atoms): 841 s on 16 vCPUs (AMD EPYC).", "r²SCAN+rVV10 elastic constants in VASP, with no result: 247 s on 16 vCPUs (Intel Xeon)."]}